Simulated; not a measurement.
{"formula": "PtSeS", "space_group": "R-3m", "property": "refractive index and optical absorption", "method": {"name": "r²SCAN+rVV10 by independent particles, moved to HSE06's gap, without excitons, local fields, phonons or spin–orbit coupling", "program": "dft", "known_error": "In our tests on 54 crystals with direct gaps over 1.2 eV, it missed the refractive index measured below the gap by 3% on average, while Abbe numbers were about a quarter too high, and absorption near the edge was often only half the measured."}, "notes": ["Local fields would lower the index and the absorption most for light polarised perpendicular to its layers. In our tests on four layered semiconductors, that index less the one within the layers was 0.2 to 0.6 too high, so a large birefringence may be half the real one, and a small one many times too small or of the wrong sign. If p, d or f levels of Pt form a band edge, spin–orbit coupling mixes them, which can shrink the spread between polarisations.", "The onsets share the error of HSE06's gap. In our tests on nine compounds of Pd, Pt or Ir without moments, none an oxide, fluoride or chloride, HSE06 missed the measured gap by 0.3 eV on average, either way.", "Coordinates of k are in the reciprocal axes of the conventional cell."], "caution": "The crystal's structure or ground state is in some doubt; see the notes after the results.", "values": {"refractive_index_at_long_wavelengths": 3.7, "electronic_permittivity": 13.7, "refractive_index_at_589_nm": 4.87, "refractive_index_at_589_nm_by_polarisation": {"across c": 5.25, "along c": 4.03}, "birefringence_at_long_wavelengths": 0.559, "birefringence_at_589_nm": 1.223, "abbe_number": null, "onset_of_direct_absorption_at_1_per_μm_eV": 1.53, "onset_above_band_gap_eV": 0.42, "onset_of_direct_absorption_at_10_per_μm_eV": 1.95, "direct_absorption_at_589_nm_per_μm": 30, "efficiency_of_an_ideal_solar_cell_0.5_μm_thick_by_direct_absorption_percent": 20.5}, "structure": {"cell": {"a": 3.619, "c": 33.196}, "sites": [["Pt", "6c", 0, 0, 0.0851], ["Se", "6c", 0, 0, 0.3782], ["S", "6c", 0, 0, 0.2115]], "relaxed_in": "r²SCAN+rVV10", "starting_structure": "a calculated one from the Open Quantum Materials Database"}, "ground_state": {"method": "r²SCAN+rVV10", "program": "dft", "energy_above_hull_meV_per_atom": 26, "magnetic_order": "none"}, "notes_on_the_results": {"notes": ["Every transition is moved up by 0.53 eV, which makes the least direct gap 1.53 eV, as in HSE06. The band gap in HSE06 is 1.12 eV, and without phonons nothing is absorbed between the two.", "The transition across r²SCAN+rVV10's least direct gap, at a point near k = (0, 0.24, 1.29), is allowed: its Kane energy 2|p|²/m is 1.01 eV, as a mean over polarisations (0.19 across c and 2.6 along c).", "Some polarisation reaches 1 per μm at 1.53 eV, and at 1.65 eV all of them do, a spread of 0.12 eV. By axis, it is first reached at 1.65 eV across c and 1.53 eV along c.", "Up to 9 eV, the mean ε₂, smoothed by 0.1 eV, has peaks of 19 at 2.7 eV and 8.5 at 7.3 eV.", "Light of 589 nm lies above the direct gap, so the index there is the real part of a complex one, which we haven't tested and which can change fast with the wavelength. The mean index doesn't rise from 656 nm to 486, where it is 4.92 and 4.42, so it has no Abbe number.", "Sunlight (AM1.5G) offers 43.9 mA/cm² above the band gap of 1.12 eV, of which a film 500 nm thick on a mirror, with no reflection at its front, absorbs 27.5 by direct transitions. With only the radiative loss of a perfect absorber with that gap, a film's efficiency would be 20.5%. With so indirect a gap a real film also absorbs with a phonon's help, as silicon does, and could be far more efficient.", "The remaining notes are on the crystal's structure and ground state.", "Another structure of this formula, one from the Materials Project in space group P3m1, lies 15 meV per atom below the crystal.", "At its size, the gap in r²SCAN+rVV10 is typically 20 to 40% too narrow, by our tests, and can be under half the real one."]}, "run_times": {"this_property": ["HSE06 single point with band energies (6 atoms, 128 k-points, bands at 4 k-points): 17 s on 16 vCPUs (Intel Xeon).", "HSE06 single point (6 atoms, 128 k-points): 14 s on 16 vCPUs (AMD EPYC).", "r²SCAN+rVV10 single point with independent-particle optics (6 atoms, 338 k-points, 169-point k-mesh for the optics, 75 bands, k·p interpolation between the k-points): 29 s on 4 vCPUs (Intel Xeon).", "r²SCAN+rVV10 single point with independent-particle optics (6 atoms, 338 k-points, 1 k-point for the optics, 20 empty bands): 20 s on 4 vCPUs (Intel Xeon).", "Together these used 12 vCPU-minutes."]}}